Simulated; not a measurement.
{"formula": "HgGeSe", "space_group": "C2/m", "property": "phonon spectrum", "method": {"name": "harmonic phonons by finite displacements in r²SCAN+rVV10", "program": "Our DFT code for the forces and phonopy 4.13 for the interpolation, with our own scripts for the force constants and sums", "known_error": "In our tests of r²SCAN, 11 of 136 crystals with a measured structure had an imaginary mode, and in 7 crystals whose lowest mode was at 20i to 73i cm⁻¹, VASP's lay within 9 cm⁻¹ of it."}, "notes": ["The force constants are from frozen waves at 6 distinct wavevectors, on a superlattice that is at least 7 Å across.", "The electrons are smeared by 0.15 eV, which weakens any anomaly that comes from the Fermi surface.", "The zone's boundary is listed only where a wave doubles the cell.", "In a metal an imaginary mode can depend on the functional: in our test on a compound without moments, one of about 70i cm⁻¹ in r²SCAN was a real 75 in PBEsol.", "The k-points can move a metal's low modes far: in our tests a denser mesh raised one by half in one metal, and made a large imaginary one real in another.", "The dispersion's lines are in the reciprocal axes of the conventional cell, and run from Γ up to the wave that doubles the primitive cell. A point with * is interpolated, which is least sure for the lowest branches, and can make a real mode imaginary. On a superlattice under 10 Å across, a low mode with * can be off by half or more, as one was in our test of HfVGe.", "A negative frequency is an imaginary one.", "Wavevectors q are in the reciprocal axes of the conventional cell.", "The values leave out spin–orbit coupling."], "caution": "Some of these results are doubtful; see the notes after them.", "values": {"has_imaginary_modes": true, "most_imaginary_frequency_cm-1": -26, "most_imaginary_at": "q = (1/2, 1/2, 0)", "highest_frequency_cm-1": 242, "optical_frequencies_at_gamma_cm-1": [-9, 21, 27, 39, 56, 59, 65, 97, 122, 142, 164, 167, 171, 228, 231], "frequencies_at_zone_boundary_cm-1": {"q = (1/2, 1/2, 0)": [-26, 18, 30, 36, 52, 58, 61, 82, 83, 98, 109, 110, 140, 141, 196, 197, 206, 208], "q = (1, 0, 0)": [-15, 16, 17, 20, 22, 31, 34, 44, 64, 67, 100, 123, 140, 167, 171, 179, 229, 230], "q = (0, 0, 1/2)": [-9, 4, 13, 24, 38, 38, 41, 53, 67, 69, 94, 122, 141, 170, 171, 172, 234, 242], "q = (1, 0, 1/2)": [-6, -2, 17, 18, 38, 39, 40, 63, 67, 72, 91, 125, 142, 165, 172, 172, 234, 238], "q = (1/2, 1/2, 1/2)": [18, 20, 20, 32, 58, 58, 70, 70, 72, 91, 108, 110, 138, 141, 191, 192, 202, 203]}, "dispersion_cm-1": {"(ζ, 0, 0)": {"ζ = 0": [-9, 0, 0, 0, 21, 27, 39, 56, 59, 65, 97, 122, 142, 164, 167, 171, 228, 231], "ζ = 1/4*": [-11, 6, 7, 9, 21, 27, 39, 53, 60, 66, 97, 122, 142, 167, 167, 171, 228, 231], "ζ = 1/2*": [-14, 11, 12, 17, 21, 25, 39, 49, 62, 66, 98, 122, 141, 167, 171, 172, 228, 231], "ζ = 3/4*": [-15, 15, 15, 21, 23, 25, 37, 45, 64, 67, 99, 123, 140, 167, 171, 177, 228, 231], "ζ = 1": [-15, 16, 17, 20, 22, 31, 34, 44, 64, 67, 100, 123, 140, 167, 171, 179, 229, 230]}, "(0, ζ, 0)": {"ζ = 0": [-9, 0, 0, 0, 21, 27, 39, 56, 59, 65, 97, 122, 142, 164, 167, 171, 228, 231], "ζ = 1/4*": [-24, 7, 18, 26, 26, 35, 55, 60, 79, 97, 106, 113, 138, 153, 188, 188, 213, 216], "ζ = 5/12*": [-25, 16, 29, 34, 42, 54, 65, 70, 90, 100, 106, 114, 138, 143, 195, 197, 206, 208], "ζ = 1/2*": [-24, 18, 28, 36, 52, 53, 65, 82, 82, 98, 109, 110, 139, 141, 196, 197, 206, 207], "ζ = 3/4*": [-19, 10, 17, 29, 33, 38, 44, 59, 79, 97, 108, 116, 137, 162, 188, 190, 214, 215], "ζ = 1": [-15, 16, 17, 20, 22, 31, 34, 44, 64, 67, 100, 123, 140, 167, 171, 179, 229, 230]}, "(0, 0, ζ)": {"ζ = 0": [-9, 0, 0, 0, 21, 27, 39, 56, 59, 65, 97, 122, 142, 164, 167, 171, 228, 231], "ζ = 1/8*": [-9, 6, 10, 14, 22, 28, 38, 55, 61, 66, 97, 122, 142, 165, 167, 171, 229, 232], "ζ = 1/6*": [-10, 7, 10, 17, 25, 30, 38, 54, 63, 66, 97, 122, 141, 166, 168, 171, 230, 233], "ζ = 1/4*": [-9, 6, 7, 24, 32, 32, 35, 52, 66, 67, 96, 122, 141, 168, 169, 172, 232, 236], "ζ = 3/8*": [-9, 6, 7, 28, 34, 36, 41, 52, 67, 68, 95, 122, 141, 170, 170, 172, 234, 240], "ζ = 1/2": [-9, 4, 13, 24, 38, 38, 41, 53, 67, 69, 94, 122, 141, 170, 171, 172, 234, 242]}}, "density_of_states": {"bin_width_cm-1": 20, "percent_of_modes": [9, 15, 9, 10, 9, 7, 6, 5, 6, 8, 7, 5, 0], "percent_imaginary": 5.9}, "mean_frequency_cm-1": null, "zero_point_energy_meV_per_atom": null, "vibrational_entropy_J_per_K_mol_atoms": null, "isochoric_heat_capacity_J_per_K_mol_atoms": null}, "structure": {"cell": {"a": 17.924, "b": 3.582, "c": 5.022, "beta": 87.39}, "sites": [["Hg", "4i", 0.0407, 0, 0.2373], ["Ge", "4i", 0.3288, 0, 0.6037], ["Se", "4i", 0.1851, 0, 0.7471]], "relaxed_in": "r²SCAN+rVV10", "starting_structure": "a calculated one from the Alexandria database"}, "ground_state": {"method": "r²SCAN+rVV10", "program": "our DFT code", "energy_above_hull_meV_per_atom": 131, "magnetic_order": "none"}, "notes_on_the_results": {"notes": ["The imaginary modes weren't calculated again with more k-points, although too few can make one where the bands are steep.", "There are imaginary modes at 5 of the 6 wavevectors that were calculated. The lowest calculated mode is 26i cm⁻¹ at q = (1/2, 1/2, 0). It has 92% of its kinetic energy on Hg, and moves the atoms mostly along b. Hg moves furthest. So the crystal, as calculated, would distort at 0 K, unless zero-point motion prevents it. Heat can make such a structure stable, which harmonic phonons can't show.", "The sums over the modes don't count as values, since they need every mode to be real. With every imaginary mode, which is 5.9% of all, taken as a real one of the same size, the sums over the zone give a mean frequency of 97 cm⁻¹, a zero-point energy of 18.0 meV per atom, and at 298 K an entropy of 53.4 and a heat capacity of 24.3 J/(K·mol of atoms). The lowest gap in the spectrum runs from 125 to 135 cm⁻¹.", "The remaining notes are on the crystal's structure and ground state.", "The crystal's relaxation moved far from the starting structure.", "The crystal's strongest bonds, judged by their lengths, formed chains before its relaxation, and now form a three-dimensional network.", "Another structure of this formula, one from Alexandria in space group P2_1/m, lies 59 meV per atom below the crystal."]}, "run_times": {"this_property": ["Our DFT code, r²SCAN+rVV10 single point, 49 runs: from 11 s (6 atoms, 640 k-points) to 1.7 min (12 atoms, 320 k-points) on 16 vCPUs, summing to 45 min.", "phonopy, phonon spectrum and thermal properties from given force constants (6 atoms): 1 s on 4 vCPUs (Intel Xeon).", "phonopy, phonon density of states from given force constants (6 atoms): 1 s on 4 vCPUs (Intel Xeon).", "phonopy, phonon dispersion from given force constants (6 atoms): 2 s on 4 vCPUs (Intel Xeon).", "Together these used 12 vCPU-hours."]}}